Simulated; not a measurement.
{"formula": "BaPt(BO3)2", "space_group": "R-3", "property": "phonon spectrum", "method": {"name": "harmonic phonons by finite displacements in r²SCAN", "program": "The DFT code for the forces and phonopy 4.13 for the interpolation, with our own scripts for the force constants and sums", "known_error": "In our tests of r²SCAN on insulators without moments, the highest optical frequency at Γ, without any longitudinal shift, was typically 1.3% from the measured one (91 crystals) and the entropy at 298 K 1.2% (62), with nine in ten within about 6 and 4%, but one soft polar mode was 30% too low."}, "notes": ["The force constants are from frozen waves at 4 distinct wavevectors, on a superlattice that is at least 9 Å across.", "The LO–TO splitting is from Born charges and ε∞ found by perturbation theory with r²SCAN.", "The optical frequencies at Γ are without the shift of the longitudinal modes.", "On a superlattice under 10 Å across the displacements may be off by 5% or more, since it has few of the long waves on which they rest.", "The sums over the modes are given whether or not the crystal survives to each temperature, and leave out anharmonicity and thermal expansion.", "An instability between the calculated wavevectors could be missed, as could a weak one to a uniform strain.", "The Debye temperature is that of a Debye spectrum with the same mean frequency, and can lie far from the usual one, which rests on the sound waves.", "The dispersion's lines are in the reciprocal axes of the conventional cell, and run from Γ up to the wave that doubles the primitive cell. A point with * is interpolated, which is least sure for the lowest branches, and can make a real mode imaginary. At ζ = 0 the longitudinal modes have their shift for that direction. On a superlattice under 10 Å across, a low mode with * can be off by half or more, as one was in our test of HfVGe.", "Wavevectors q are in the reciprocal axes of the conventional cell.", "The values leave out spin–orbit coupling.", "The remaining notes are on the crystal's structure and ground state.", "In our tests on compounds of Rh, Ir, Pd, Pt or Au with oxygen or a halogen, the gap in r²SCAN was typically 30 to 50% narrower than HSE06's, which may itself be too wide."], "structure": {"cell": {"a": 4.919, "c": 17.923}, "sites": [["Ba", "3a", 0, 0, 0], ["Pt", "3b", 0, 0, 0.5], ["B", "6c", 0, 0, 0.2252], ["O", "18f", 0.0336, 0.4142, 0.898]], "relaxed_in": "r²SCAN", "starting_structure": "a calculated one, made by putting other elements into a structure from the Materials Project or the Crystallography Open Database and relaxing it with the learned potential PET-OMat"}, "values": {"has_imaginary_modes": false, "highest_frequency_cm-1": 1337, "optical_frequencies_at_gamma_cm-1": [91, 91, 136, 187, 187, 224, 243, 243, 261, 406, 406, 425, 426, 426, 435, 648, 648, 652, 652, 748, 751, 954, 959, 1193, 1193, 1266, 1266], "highest_longitudinal_frequency_at_gamma_cm-1": 1335, "frequencies_at_zone_boundary_cm-1": {"q = (0, 0, 3/2)": [56, 56, 68, 68, 104, 145, 181, 181, 220, 254, 254, 269, 399, 399, 432, 432, 435, 448, 644, 644, 657, 657, 751, 776, 955, 960, 1197, 1197, 1260, 1260], "q = (0, 1/2, 1)": [62, 78, 92, 107, 137, 145, 181, 197, 229, 251, 269, 286, 379, 386, 396, 396, 426, 441, 640, 652, 661, 673, 740, 752, 960, 964, 1208, 1212, 1259, 1333], "q = (1/2, 0, 1/2)": [73, 86, 98, 103, 125, 143, 188, 193, 222, 250, 266, 289, 373, 392, 393, 405, 422, 446, 638, 642, 668, 682, 738, 752, 959, 964, 1210, 1219, 1259, 1325]}, "dispersion_cm-1": {"(ζ, 0, 0)": {"ζ = 0": [0, 0, 0, 91, 109, 136, 187, 187, 224, 243, 247, 261, 406, 406, 425, 426, 435, 457, 648, 648, 652, 658, 748, 751, 954, 959, 1193, 1266, 1266, 1335], "ζ = 3/4*": [57, 68, 87, 102, 108, 146, 174, 204, 223, 250, 257, 274, 394, 397, 408, 413, 434, 441, 646, 649, 657, 661, 748, 754, 955, 957, 1211, 1242, 1261, 1292], "ζ = 3/2": [62, 78, 92, 107, 137, 145, 181, 197, 229, 251, 269, 286, 379, 386, 396, 396, 426, 441, 640, 652, 661, 673, 740, 752, 960, 964, 1208, 1212, 1259, 1333]}, "(ζ, ζ, 0)": {"ζ = 0": [0, 0, 0, 91, 109, 136, 187, 187, 224, 243, 247, 261, 406, 406, 425, 426, 435, 457, 648, 648, 652, 658, 748, 751, 954, 959, 1193, 1266, 1266, 1335], "ζ = 1/3*": [75, 84, 101, 103, 141, 146, 196, 197, 235, 254, 259, 267, 380, 388, 390, 408, 426, 427, 645, 653, 663, 669, 745, 745, 960, 961, 1208, 1246, 1257, 1304], "ζ = 1/2": [62, 78, 92, 107, 137, 145, 181, 197, 229, 251, 269, 286, 379, 386, 396, 396, 426, 441, 640, 652, 661, 673, 740, 752, 960, 964, 1208, 1212, 1259, 1333]}, "(0, 0, ζ)": {"ζ = 0": [0, 0, 0, 91, 91, 183, 187, 187, 224, 243, 243, 265, 406, 406, 426, 426, 435, 449, 648, 648, 652, 652, 748, 777, 954, 960, 1193, 1193, 1266, 1266], "ζ = 3/4*": [33, 33, 63, 83, 83, 169, 184, 184, 222, 248, 248, 267, 402, 402, 430, 430, 435, 448, 645, 645, 655, 655, 749, 776, 955, 960, 1195, 1195, 1263, 1263], "ζ = 3/2": [56, 56, 68, 68, 104, 145, 181, 181, 220, 254, 254, 269, 399, 399, 432, 432, 435, 448, 644, 644, 657, 657, 751, 776, 955, 960, 1197, 1197, 1260, 1260]}}, "density_of_states": {"bin_width_cm-1": 100, "percent_of_modes": [11, 14, 15, 8, 12, 0, 13, 7, 0, 7, 0, 0, 10, 3]}, "mean_frequency_cm-1": 516, "mean_frequency_by_element_cm-1": {"Ba": 98, "Pt": 200, "B": 884, "O": 516}, "debye_temperature_of_the_mean_frequency_K": 991, "widest_gap_cm-1": 228, "branch_groups": [{"branches": 8, "range_cm-1": [0, 211], "kinetic_energy_percent": {"Ba": 37, "O": 33, "Pt": 27}}, {"branches": 4, "range_cm-1": [220, 289], "kinetic_energy_percent": {"O": 85}}, {"branches": 6, "range_cm-1": [373, 457], "kinetic_energy_percent": {"O": 76, "B": 17}}, {"branches": 4, "range_cm-1": [638, 682], "kinetic_energy_percent": {"O": 90}}, {"branches": 2, "range_cm-1": [738, 777], "kinetic_energy_percent": {"B": 64, "O": 35}}, {"branches": 2, "range_cm-1": [953, 965], "kinetic_energy_percent": {"O": 98}}, {"branches": 4, "range_cm-1": [1193, 1337], "kinetic_energy_percent": {"B": 72, "O": 28}}], "zero_point_energy_meV_per_atom": 96.1, "vibrational_free_energy_meV_per_atom": {"50 K": 96, "100 K": 94, "200 K": 86, "298 K": 71, "600 K": -4, "1000 K": -154}, "vibrational_entropy_J_per_K_mol_atoms": {"50 K": 1.5, "100 K": 4.9, "200 K": 11.4, "298 K": 17.0, "600 K": 30.1, "1000 K": 41.5}, "isochoric_heat_capacity_J_per_K_mol_atoms": {"50 K": 3.0, "100 K": 6.8, "200 K": 12.3, "298 K": 15.8, "600 K": 21.2, "1000 K": 23.3}, "isochoric_specific_heat_at_298_K_J_per_g_K": 0.351, "mean_on_site_force_constant_N_per_m": {"Ba": 98, "Pt": 709, "B": 592, "O": 344}, "rms_displacement_along_one_axis_at_298_K_Å": {"Ba": 0.089, "Pt": 0.06, "B": 0.075, "O": 0.091}, "rms_displacement_along_one_axis_at_0_K_Å": {"Ba": 0.038, "Pt": 0.026, "B": 0.051, "O": 0.057}, "rms_displacement_by_axis_at_298_K_Å": {"Ba": {"c": 0.079, "perpendicular to c": 0.094}, "Pt": {"c": 0.072, "perpendicular to c": 0.053}, "B": {"c": 0.084, "perpendicular to c": 0.07}, "O": {"c": 0.108, "perpendicular to c": 0.081}}}, "ground_state": {"method": "r²SCAN", "program": "dft", "energy_above_hull_meV_per_atom": 26, "magnetic_order": "none"}, "notes_on_the_results": {"notes": ["The zone's boundary is listed only where a wave doubles the cell. The softest mode there has 63% of its kinetic energy on Pt and 31% on O, and moves the atoms mostly perpendicular to c."]}, "run_times": {"this_property": ["r²SCAN single point, 13 runs (10 atoms, 200 k-points): 8 to 15 s each on 4 vCPUs (AMD EPYC), summing to 2.9 min.", "r²SCAN single point, 38 runs (20 atoms, 100 k-points): 9 to 16 s each on 16 vCPUs (AMD EPYC), summing to 7.3 min.", "r²SCAN DFPT permittivity and Born charges with their ground state (10 atoms, 196 k-points, further k-points of its own for the field's response): 12 s on 16 vCPUs (AMD EPYC).", "phonopy, phonon spectrum and thermal properties from given force constants (10 atoms): 5 s on 4 vCPUs (AMD EPYC).", "phonopy, phonon density of states from given force constants (10 atoms): 3 s on 4 vCPUs (AMD EPYC).", "phonopy, phonon dispersion from given force constants (10 atoms): 2 s on 4 vCPUs (AMD EPYC).", "Together these used 2.2 vCPU-hours."]}}